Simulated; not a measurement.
{"formula": "ZrSnSeS3", "space_group": "Pmn2_1", "property": "spin–orbit splittings at the band edges", "method": {"name": "r²SCAN with spin–orbit coupling", "program": "dft", "known_error": "In our tests on 11 semiconductors with no atom heavier than tellurium, r²SCAN's split-off energies were typically 5% under the measured ones (in Carrier and Wei, arXiv:cond-mat/0403409), while its gaps are usually too narrow, and its spin splittings have had only one test against measurement (Sakano et al., arXiv:1205.3005)."}, "notes": ["The bands, and so the gap, were made self-consistent with spin–orbit coupling, with no atom moved.", "Coordinates of k are in the reciprocal axes of the conventional cell."], "caution": "Some of these results are doubtful; see the notes after them.", "values": {"r²SCAN_gap_without_the_coupling_eV": 0.35, "r²SCAN_gap_with_the_coupling_eV": 0.33, "valence_top_at": "near k = (0, 0.08, 0)", "conduction_bottom_at": "near k = (0.47, 0.5, 0)", "valence_spin_splitting_meV": 11, "valence_spin_splitting_coefficient_α_eV_Å": 0.24, "conduction_spin_splitting_meV": 4}, "structure": {"cell": {"a": 3.697, "b": 6.5, "c": 12.033}, "sites": [["Zr", "2a", 0, 0.0896, 0], ["Sn", "2a", 0, 0.4218, 0.4836], ["Se", "2a", 0, 0.7507, 0.8563], ["S", "2a", 0, 0.0858, 0.611], ["S", "2a", 0, 0.4298, 0.1096], ["S", "2a", 0, 0.7633, 0.3734]], "relaxed_in": "r²SCAN+rVV10", "starting_structure": "a calculated one from the Open Quantum Materials Database"}, "ground_state": {"method": "r²SCAN+rVV10", "program": "dft", "energy_above_hull_meV_per_atom": 78, "magnetic_order": "none"}, "notes_on_the_results": {"notes": ["r²SCAN's gap with the coupling, 0.33 eV, is well under HSE06's with spin–orbit coupling, 0.76, which can make the spin splittings many times too large.", "Without the coupling, neither edge is a threefold level that lies clear of the other bands, so no split-off energy is given.", "Spins at the valence edge: the band's two branches lie 11 meV apart. The edge lies 0.081 Å⁻¹ from Γ, where time reversal makes them meet, and 9.6 meV higher than the band there. Near Γ they part by 2αk, with a linear coefficient α of 0.24 eV Å along [1 0 0], 0.13 along [0 1 0], and next to nothing at right angles to both. The edge's offset is partly in a direction with less splitting, and parts the levels only as 0.044 Å⁻¹ would at the largest α. The spins circle round the point at right angles to k, in Rashba's pattern. Their component along any one axis makes up at most 83% of their squared length, with each direction of k weighted by its splitting squared. But the spin–orbit field that splits the branches keeps less to one axis than the spins do, since they follow it more fully along some axes than along others. The field's share, which is the largest α² over the sum of α² along α's three principal axes, is 77%, and counts as the overall share. Rashba's pattern makes up 87% of the spins' squared length, with the same weights.", "Spins at the conduction edge: the band's two branches lie 4.4 meV apart. The edge lies 0.047 Å⁻¹ from the zone-boundary point k = (0.5, 0.5, 0), where time reversal makes them meet, and 13 meV lower than the band there. That is more than the splitting, so the edge has been moved by something else, and no linear coefficient describes it.", "The remaining notes are on the crystal's structure and ground state.", "In r²SCAN+rVV10, a gap as narrow as this crystal's is often half the real one, or less."]}, "run_times": {"this_property": ["r²SCAN single point, 2 runs (12 atoms): 11 s (30 k-points) and 24 s (150 k-points) on 4 vCPUs (AMD EPYC).", "r²SCAN single point with band energies (12 atoms, 80 k-points, bands at 115 k-points): 17 s on 16 vCPUs (AMD EPYC).", "r²SCAN single point with band energies, 2 runs (12 atoms, 80 k-points): 19 s (bands at 7 k-points) and 24 s (bands at 22 k-points) on 4 vCPUs (AMD EPYC).", "r²SCAN+SOC single point with band energies (12 atoms, 60 k-points, with a search for the band edges over many further k-points): 69 s on 16 vCPUs (AMD EPYC).", "Together these used 28 vCPU-minutes."]}}